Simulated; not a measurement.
{"series": "A molecule breaks one of a surface atom's bonds (the etchant: H₂O; the proton's relay: H₂O; the surface: Si₀.₅Ge₀.₅(100)-(2×1), with one H on each dimer atom; the site: 5; the atom's end groups at first: (OH); the kind of bond: one to the solid; the earlier steps' gas: H₂O)", "what_changes": "the number of earlier steps on that atom, and where an atom has unlike bonds the one that breaks", "about": "These values are gathered from the members' own records, and the series may have further members that aren't given here. A pair of members is compared in the methods that have both. The methods disagree on it if two put it in opposite orders, each by more than any stated margin, and it's otherwise too close to tell if one is within that margin. Signs are counted likewise. A percentage is null where the mean size is within the margin. Agreement between methods doesn't show that they're right.", "quantities": [{"quantity": "the barrier from the lowest earlier minimum on the surface to the saddle, in eV", "methods_and_checks": ["Plane-wave PAW DFT on slabs in VASP 6.6.1, with no zero-point terms. A learned potential proposed the structures, r²SCAN+rVV10 converged them, and any other method is a single point on those. Where 17 saddles from the same search were set against experiments, mostly for small molecules on silicon and metals, r²SCAN+rVV10's energy from the gas was off by 0.38 eV on average (70% of their mean size), and too low in 16. Against seven measured activation energies of eliminations from silanes, halodisilanes and germanes in the gas, r²SCAN+rVV10 with zero-point terms was off by 0.18 eV on average (8%), and missed our mark on the changes between like reactions (0.28 eV off, or about 100% of their mean size). On those molecules ωB97M-V (7%) and CCSD(T) (5%) met our marks. The highest step of one atom's removal didn't predict the measured activation energies of eight whole etches of Si and SiO₂, and missed our mark. Three of those, all by halogens or their atoms, had a stage for which no path to a stable product was found, and the other five were off by 0.8 eV on average (about 80%). These checks, and any counts of repeated searches, are from calculations in our DFT code, another code. The quickest 26 of 28 steps that were searched afresh in both codes had the same sort of outcome, though in one a search found only a part of the path. Their r²SCAN+rVV10 barriers and other energies differed by a mean 0.018 eV (under 2%), and by at most 0.05 eV but for two reaction energies (0.13 and 0.28 eV), whose searches probably found different products. The other 2 weren't compared. RPBE has no dispersion term, so can put a state that dispersion binds, as it does a large adsorbed molecule, far too high. The methods' agreement is therefore also counted without it. A value “on a cluster” is a hybrid's on the slab, corrected to the named method on a cluster that is cut from it, and so isn't independent of that hybrid's."], "agreement": {"margin": 0.03, "all methods but RPBE and ωB97M-V on a cluster and CCSD(T) on a cluster": {"on_each_pair's_order": {"agree": 6, "disagree": 2, "too_close_to_tell": 2}}, "all methods": {"on_each_pair's_order": {"agree": 6, "disagree": 2, "too_close_to_tell": 2}}, "HSE06-D3(BJ) against r²SCAN+rVV10": {"on_each_pair's_order": {"agree": 6, "disagree": 0, "too_close_to_tell": 4}, "mean_difference": 0.144, "mean_absolute_difference_as_percent_of_the_mean_size": 6.9}, "rev-vdW-DF2 against r²SCAN+rVV10": {"on_each_pair's_order": {"agree": 6, "disagree": 0, "too_close_to_tell": 4}, "mean_difference": -0.046, "mean_absolute_difference_as_percent_of_the_mean_size": 2.6}, "RPBE against r²SCAN+rVV10": {"on_each_pair's_order": {"agree": 6, "disagree": 0, "too_close_to_tell": 4}, "mean_difference": 0.146, "mean_absolute_difference_as_percent_of_the_mean_size": 7.0}, "ωB97M-V on a cluster against r²SCAN+rVV10": {"on_each_pair's_order": {"agree": 6, "disagree": 0, "too_close_to_tell": 4}, "mean_difference": 0.224, "mean_absolute_difference_as_percent_of_the_mean_size": 10.7}}}, {"quantity": "the largest rise on the whole way from the reactants to the products, any desorption included, in eV", "methods_and_checks": ["Plane-wave PAW DFT on slabs in VASP 6.6.1, with no zero-point terms. A learned potential proposed the structures, r²SCAN+rVV10 converged them, and any other method is a single point on those. Where 17 saddles from the same search were set against experiments, mostly for small molecules on silicon and metals, r²SCAN+rVV10's energy from the gas was off by 0.38 eV on average (70% of their mean size), and too low in 16. Against seven measured activation energies of eliminations from silanes, halodisilanes and germanes in the gas, r²SCAN+rVV10 with zero-point terms was off by 0.18 eV on average (8%), and missed our mark on the changes between like reactions (0.28 eV off, or about 100% of their mean size). On those molecules ωB97M-V (7%) and CCSD(T) (5%) met our marks. The highest step of one atom's removal didn't predict the measured activation energies of eight whole etches of Si and SiO₂, and missed our mark. Three of those, all by halogens or their atoms, had a stage for which no path to a stable product was found, and the other five were off by 0.8 eV on average (about 80%). These checks, and any counts of repeated searches, are from calculations in our DFT code, another code. The quickest 26 of 28 steps that were searched afresh in both codes had the same sort of outcome, though in one a search found only a part of the path. Their r²SCAN+rVV10 barriers and other energies differed by a mean 0.018 eV (under 2%), and by at most 0.05 eV but for two reaction energies (0.13 and 0.28 eV), whose searches probably found different products. The other 2 weren't compared. RPBE has no dispersion term, so can put a state that dispersion binds, as it does a large adsorbed molecule, far too high. The methods' agreement is therefore also counted without it. A value “on a cluster” is a hybrid's on the slab, corrected to the named method on a cluster that is cut from it, and so isn't independent of that hybrid's."], "agreement": {"margin": 0.03, "all methods but RPBE and ωB97M-V on a cluster and CCSD(T) on a cluster": {"on_each_pair's_order": {"agree": 6, "disagree": 2, "too_close_to_tell": 2}}, "all methods": {"on_each_pair's_order": {"agree": 6, "disagree": 2, "too_close_to_tell": 2}}, "HSE06-D3(BJ) against r²SCAN+rVV10": {"on_each_pair's_order": {"agree": 6, "disagree": 0, "too_close_to_tell": 4}, "mean_difference": 0.144, "mean_absolute_difference_as_percent_of_the_mean_size": 6.9}, "rev-vdW-DF2 against r²SCAN+rVV10": {"on_each_pair's_order": {"agree": 6, "disagree": 0, "too_close_to_tell": 4}, "mean_difference": -0.046, "mean_absolute_difference_as_percent_of_the_mean_size": 2.6}, "RPBE against r²SCAN+rVV10": {"on_each_pair's_order": {"agree": 6, "disagree": 0, "too_close_to_tell": 4}, "mean_difference": 0.146, "mean_absolute_difference_as_percent_of_the_mean_size": 7.0}, "ωB97M-V on a cluster against r²SCAN+rVV10": {"on_each_pair's_order": {"agree": 6, "disagree": 0, "too_close_to_tell": 4}, "mean_difference": 0.224, "mean_absolute_difference_as_percent_of_the_mean_size": 10.7}}}, {"quantity": "the saddle's energy from the gas, in eV"}, {"quantity": "the adsorption energy, in eV", "methods_and_checks": ["Plane-wave PAW DFT on slabs in VASP 6.6.1, with no zero-point terms. A learned potential proposed the structures, r²SCAN+rVV10 converged them, and any other method is a single point on those. Where 17 saddles from the same search were set against experiments, mostly for small molecules on silicon and metals, r²SCAN+rVV10's energy from the gas was off by 0.38 eV on average (70% of their mean size), and too low in 16. Against seven measured activation energies of eliminations from silanes, halodisilanes and germanes in the gas, r²SCAN+rVV10 with zero-point terms was off by 0.18 eV on average (8%), and missed our mark on the changes between like reactions (0.28 eV off, or about 100% of their mean size). On those molecules ωB97M-V (7%) and CCSD(T) (5%) met our marks. The highest step of one atom's removal didn't predict the measured activation energies of eight whole etches of Si and SiO₂, and missed our mark. Three of those, all by halogens or their atoms, had a stage for which no path to a stable product was found, and the other five were off by 0.8 eV on average (about 80%). These checks, and any counts of repeated searches, are from calculations in our DFT code, another code. The quickest 26 of 28 steps that were searched afresh in both codes had the same sort of outcome, though in one a search found only a part of the path. Their r²SCAN+rVV10 barriers and other energies differed by a mean 0.018 eV (under 2%), and by at most 0.05 eV but for two reaction energies (0.13 and 0.28 eV), whose searches probably found different products. The other 2 weren't compared. RPBE has no dispersion term, so can put a state that dispersion binds, as it does a large adsorbed molecule, far too high. The methods' agreement is therefore also counted without it. A value “on a cluster” is a hybrid's on the slab, corrected to the named method on a cluster that is cut from it, and so isn't independent of that hybrid's."], "agreement": {"margin": 0.03, "all methods but RPBE and ωB97M-V on a cluster and CCSD(T) on a cluster": {"on_each_pair's_order": {"agree": 8, "disagree": 0, "too_close_to_tell": 7}}, "all methods": {"on_each_pair's_order": {"agree": 3, "disagree": 2, "too_close_to_tell": 10}}, "HSE06-D3(BJ) against r²SCAN+rVV10": {"on_each_pair's_order": {"agree": 8, "disagree": 0, "too_close_to_tell": 7}, "mean_difference": 0.0917, "mean_absolute_difference_as_percent_of_the_mean_size": 8.8}, "rev-vdW-DF2 against r²SCAN+rVV10": {"on_each_pair's_order": {"agree": 8, "disagree": 0, "too_close_to_tell": 7}, "mean_difference": 0.0917, "mean_absolute_difference_as_percent_of_the_mean_size": 8.8}, "RPBE against r²SCAN+rVV10": {"on_each_pair's_order": {"agree": 6, "disagree": 1, "too_close_to_tell": 8}, "mean_difference": 0.773, "mean_absolute_difference_as_percent_of_the_mean_size": 74.0}, "ωB97M-V on a cluster against r²SCAN+rVV10": {"on_each_pair's_order": {"agree": 5, "disagree": 0, "too_close_to_tell": 10}, "mean_difference": 0.113, "mean_absolute_difference_as_percent_of_the_mean_size": 10.8}}}, {"quantity": "the reaction energy, in eV", "methods_and_checks": ["Plane-wave PAW DFT on slabs in VASP 6.6.1, with no zero-point terms. A learned potential proposed the structures, r²SCAN+rVV10 converged them, and any other method is a single point on those. Where 17 saddles from the same search were set against experiments, mostly for small molecules on silicon and metals, r²SCAN+rVV10's energy from the gas was off by 0.38 eV on average (70% of their mean size), and too low in 16. Against seven measured activation energies of eliminations from silanes, halodisilanes and germanes in the gas, r²SCAN+rVV10 with zero-point terms was off by 0.18 eV on average (8%), and missed our mark on the changes between like reactions (0.28 eV off, or about 100% of their mean size). On those molecules ωB97M-V (7%) and CCSD(T) (5%) met our marks. The highest step of one atom's removal didn't predict the measured activation energies of eight whole etches of Si and SiO₂, and missed our mark. Three of those, all by halogens or their atoms, had a stage for which no path to a stable product was found, and the other five were off by 0.8 eV on average (about 80%). These checks, and any counts of repeated searches, are from calculations in our DFT code, another code. The quickest 26 of 28 steps that were searched afresh in both codes had the same sort of outcome, though in one a search found only a part of the path. Their r²SCAN+rVV10 barriers and other energies differed by a mean 0.018 eV (under 2%), and by at most 0.05 eV but for two reaction energies (0.13 and 0.28 eV), whose searches probably found different products. The other 2 weren't compared. RPBE has no dispersion term, so can put a state that dispersion binds, as it does a large adsorbed molecule, far too high. The methods' agreement is therefore also counted without it. A value “on a cluster” is a hybrid's on the slab, corrected to the named method on a cluster that is cut from it, and so isn't independent of that hybrid's."], "agreement": {"margin": 0.03, "all methods but RPBE and ωB97M-V on a cluster and CCSD(T) on a cluster": {"on_each_pair's_order": {"agree": 14, "disagree": 1}}, "all methods": {"on_each_pair's_order": {"agree": 12, "disagree": 3}}, "HSE06-D3(BJ) against r²SCAN+rVV10": {"on_each_pair's_order": {"agree": 14, "disagree": 0, "too_close_to_tell": 1}, "mean_difference": 0.152, "mean_absolute_difference_as_percent_of_the_mean_size": 61.9}, "rev-vdW-DF2 against r²SCAN+rVV10": {"on_each_pair's_order": {"agree": 14, "disagree": 0, "too_close_to_tell": 1}, "mean_difference": 0.075, "mean_absolute_difference_as_percent_of_the_mean_size": 30.6}, "RPBE against r²SCAN+rVV10": {"on_each_pair's_order": {"agree": 12, "disagree": 2, "too_close_to_tell": 1}, "mean_difference": 0.308, "mean_absolute_difference_as_percent_of_the_mean_size": 223.8}, "ωB97M-V on a cluster against r²SCAN+rVV10": {"on_each_pair's_order": {"agree": 14, "disagree": 0, "too_close_to_tell": 1}, "mean_difference": 0.00833, "mean_absolute_difference_as_percent_of_the_mean_size": 11.6}}}]}